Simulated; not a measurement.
{"formula": "Nb2P4O15", "space_group": "P2_1", "property": "core-level binding energy in X-ray photoemission", "of": {"line": "O 1s"}, "method": {"name": "HSE06 without the valence electrons' spin–orbit coupling, with a core electron taken out of one atom in a supercell of 84 atoms, and the valence electrons relaxed (ΔSCF)", "program": "dft", "known_error": "In our tests without moments, this calculation in HSE06 missed 25 measured lines of B to Ti by 0.45 eV on average, mostly on the low side."}, "notes": ["The hole leaves the supercell charged. The DFT code adds 0.68 eV for its periodic images, with the electrons' permittivity of 2.8 to 2.9 that it gives in r²SCAN.", "Counted from the valence band's top, an energy tells as much of that top as of the atom's charge, and a spectrum that is counted from the Fermi level would lie higher.", "The sites of O are numbered as the structure lists them, and a value without a site is the mean over its atoms.", "The energies are the calculation's own, with no measured line to set their scale. In the supercell, the DFT code's search for a lower state of the electrons was off. Satellites, vibrations and surfaces are left out.", "The remaining notes are on the crystal's structure and ground state.", "In a wide-gap oxide of Ti, V, Nb, Ta, Mo or W, the gap in r²SCAN is typically 0 to 15% below the measured edge of absorption, by our tests."], "structure": {"cell": {"a": 8.435, "b": 6.649, "c": 10.951, "beta": 105.79}, "sites": [["Nb", "2a", 0.1961, 0, 0.4017], ["Nb", "2a", 0.2158, 0.9766, 0.8975], ["P", "2a", 0.1732, 0.6731, 0.1432], ["P", "2a", 0.1901, 0.2971, 0.6577], ["P", "2a", 0.413, 0.6149, 0.6113], ["P", "2a", 0.4163, 0.3512, 0.1456], ["O", "2a", 0.0153, 0.5566, 0.094], ["O", "2a", 0.0355, 0.4152, 0.5983], ["O", "2a", 0.1606, 0.2149, 0.3159], ["O", "2a", 0.1707, 0.809, 0.7769], ["O", "2a", 0.1735, 0.809, 0.2534], ["O", "2a", 0.1993, 0.2271, 0.7909], ["O", "2a", 0.2193, 0.1273, 0.5739], ["O", "2a", 0.2218, 0.7826, 0.0376], ["O", "2a", 0.2815, 0.7108, 0.5113], ["O", "2a", 0.3089, 0.1986, 0.0661], ["O", "2a", 0.319, 0.5193, 0.1975], ["O", "2a", 0.3451, 0.4425, 0.6823], ["O", "2a", 0.4463, 0.0215, 0.4294], ["O", "2a", 0.464, 0.957, 0.9143], ["O", "2a", 0.4818, 0.7692, 0.7213]], "relaxed_in": "r²SCAN", "starting_structure": "a calculated one from the Materials Project"}, "values": {"binding_energy_from_the_valence_band_top_eV": 527.79, "binding_energy_from_the_valence_band_top_by_site_eV": {"O1": 527.62, "O2": 527.72, "O3": 526.25, "O4": 526.28, "O5": 527.7, "O6": 527.74, "O7": 527.76, "O8": 527.71, "O9": 527.31, "O10": 527.34, "O11": 529.16, "O12": 529.27, "O13": 527.85, "O14": 527.81, "O15": 529.36}, "counted_from": "the valence band's top"}, "ground_state": {"method": "r²SCAN", "program": "dft", "energy_above_hull_meV_per_atom": 15, "magnetic_order": "none"}, "notes_on_the_results": {"notes": ["The same calculation in plain r²SCAN gives a mean of 529.25 eV. Part of that difference is the core's own, and alike in all of the element's crystals.", "The remaining notes are on the crystal's structure and ground state.", "The crystal's relaxation began in space group P1 with 42 atoms in the primitive cell, and ended within 0.03 Å of the higher symmetry of space group P2_1."]}, "run_times": {"this_property": ["HSE06 single point (42 atoms, 8 k-points): 30 s on 16 vCPUs (AMD EPYC).", "r²SCAN DFPT permittivity and Born charges with their ground state (42 atoms, 18 k-points, further k-points of its own for the field's response): 54 s on 16 vCPUs (AMD EPYC).", "pydefect, image-charge correction: 2 s on 4 vCPUs (AMD EPYC).", "HSE06 ΔSCF core-level binding energy from a ground state and a spin-polarised core-hole run, 15 runs (84 atoms, 4 k-points): 12 to 30 min each on 32 vCPUs, summing to 4.9 h.", "r²SCAN single point (42 atoms, 8 k-points): 22 s on 4 vCPUs (AMD EPYC).", "r²SCAN ΔSCF core-level binding energy from a ground state and a spin-polarised core-hole run, 15 runs (84 atoms, 4 k-points): 44 s to 1.9 min each on 16 vCPUs, summing to 21 min.", "Together these used 162 vCPU-hours."]}}